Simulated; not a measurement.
{"film": "amorphous GeSe", "guest": "Pt", "charge": "0", "method": "Plane-wave PAW DFT in our DFT code, at Γ, in fixed periodic cells with one added atom of the guest. Many starts were proposed by a learned potential, and r²SCAN found every structure here, with a cutoff of 330 eV, coarse grids and a held total spin. Energies are single points at those structures, with a free spin and the program's search for lower electronic states, in r²SCAN, r²SCAN+rVV10 and PBEsol at 570 eV, and in HSE06 and DD-PBE0 at 510 eV. (The cutoffs are smooth, and the program's warnings quote their upper ends, 10% higher.) Another method may prefer another site, spin or path than r²SCAN's. DD-PBE0 is PBE0 with 1/ε∞ of exact exchange, here 0.11. A full shell with a wide gap was tested for a magnetic state only in r²SCAN. There is no spin–orbit coupling, and no thermal or zero-point term. A cell's highest filled and lowest empty Kohn–Sham levels are given where they lie at the guest, shifted for its images, which can put them outside the gap.", "cells": "The film is modelled by 6 periodic cells, with no surface, which were chosen from 10 for a low energy and a wide gap. First a learned NEP potential quenched them from the melt at a median rate of about 0.5 K/ps under 0.3 GPa, and the learned PET-MAD-S 1.6 annealed those. r²SCAN, in an earlier build of our DFT code, then aged each by keeping whichever of over 100 local disturbances lowered it, and r²SCAN+rVV10 relaxed it to zero stress. This record uses 2 of them.", "check_against_measurements": "This film and charge haven't been checked. In the method's main check, which it missed, singly charged ions' barriers in SiO₂ and As₂Se₃ were about a quarter too low. Six looser comparisons were from 56% too low to 31% too high, and four disputed or doubtful measurements were missed by factors of 2 to 9.", "known_errors": "Cells' barriers scatter by a median 21% of their mean. A missed chain leaves a barrier too high, and a missed site too low. Searched twice as hard from another seed, 11 barriers under 2.8 eV moved by a mean of 7% (37% at worst). Higher ones are usually too high: 11 moved by a mean of 12% (39% at worst), mostly downwards. The RPA, at r²SCAN's structures, differed from 113 full shells' barriers by a mean of 4%, and VASP's r²SCAN from 14 barriers by 1%. In cells four times as large, 9 barriers at charge +1 moved by a mean of 1.4%, and 3 other saddles weren't found again. Real films have rarer and deeper traps, and other defects, than a few small cells do.", "film_alone": {"atoms_in_a_cell": {"Ge": 52, "Se": 52}, "density_g_per_cm3": 4.72, "r²SCAN_permittivity_at_Γ_as_a_median_of_three_cells": {"static": 15.19, "optical": 8.98}, "gap_at_Γ_eV": {"r²SCAN": 0.98, "r²SCAN+rVV10": 0.97, "PBEsol": 0.78, "HSE06": 1.33, "DD-PBE0": 1.3}}, "definitions": "A cell's barrier is the highest top on the lowest chain of hops found that takes the guest from its lowest site to a site at least 10 Å away, and counts from the lowest site. The search, in r²SCAN, pulled the guest from the low sites in many directions, ran elastic bands between some of them, converged the saddles that mattered, and relaxed to both sides of each. The other methods were run only at the first site and r²SCAN's one or two highest tops, so they can miss their own highest. It's that atom's own barrier, with no field and no other defect. The charge is the whole cell's, and the barrier has no correction for its images. The film's strain energy is that of its atoms as they stand, with the guest taken away, over the untouched film. Its lasting change compares the last site with the first, each emptied and relaxed. Two of the film's atoms count as bonded up to 0.33 Å over their covalent radii's sum, unless both are Si, Ge, B or P and they share two or more N, O or C neighbours. A bond is listed as broken or made only if their distance also changes by over 0.5 Å, and a metal's contacts with metals, Si or Ge aren't listed.", "this_charge's_mean_energy_over_the_stablest_at_mid-gap_eV": {"r²SCAN": 0.0, "HSE06": 0.0}, "mean_barrier_eV": {"r²SCAN": 1.69, "r²SCAN+rVV10": 1.7, "PBEsol": 1.41, "HSE06": 1.66, "DD-PBE0": 1.53}, "methods_spread_percent_of_r²SCAN's": 17, "methods_agree_on_the_cells'_order": true, "rates": {"about": "log₁₀ of the rate a second of such a move, from each method's mean barrier, with an assumed prefactor of 10¹³ a second, no field, and the film and the charge unchanged. An error of 0.2 eV is 1.5 powers of ten at 400 °C.", "100 °C": {"r²SCAN": -9.8, "r²SCAN+rVV10": -10.0, "PBEsol": -6.0, "HSE06": -9.4, "DD-PBE0": -7.7, "r²SCAN's_slowest_and_fastest_cells": [-12.5, -7.2]}, "400 °C": {"r²SCAN": 0.3, "r²SCAN+rVV10": 0.3, "PBEsol": 2.4, "HSE06": 0.6, "DD-PBE0": 1.5, "r²SCAN's_slowest_and_fastest_cells": [-1.1, 1.8]}}, "by_cell": {"cell 1": {"search": "8 paths that a learned potential proposed, 148 pulls (48 of them drawing together atoms of the film that had lost a bond) and 9 bands met 157 sites and 35 converged saddles, in 9,888 force calls, of which the last 3,853 gained little or nothing.", "barrier_eV": {"r²SCAN": 1.5, "r²SCAN+rVV10": 1.5, "PBEsol": 1.26, "HSE06": 1.47, "DD-PBE0": 1.36}, "r²SCAN": {"lowest_site": {"film's_bonds_changed": {"broken": {"Ge–Ge": 1}}, "neighbours_Å": "Ge 2.39, Ge 2.42, Ge 2.45, Se 2.47", "guest's_Bader_charge_e": -0.49, "cell's_moment_μB": 0, "film's_strain_energy_eV": 1.5, "atoms_within_3.6_Å_of_the_guest_xyz": "Ge 1.47 -0.89 1.66; Ge 1.12 -0.76 -2.01; Ge -1.29 0.50 2.03; Se -1.07 1.85 -1.24; Se 2.15 2.44 -0.93; Ge -3.13 -1.40 -0.53; Se -0.08 2.71 2.34"}, "highest_top": {"distance_from_the_lowest_site_Å": 5.2, "film's_bonds_changed_since_then": {"made": {"Ge–Ge": 1}}, "neighbours_Å": "Ge 2.36, Se 2.48, Se 2.52, Ge 2.69, Ge 2.85, Ge 3.08", "guest's_Bader_charge_e": -0.44, "cell's_moment_μB": 0, "film's_strain_energy_eV": 0.74, "atoms_within_3.6_Å_of_the_guest_xyz": "Ge 2.29 -0.06 0.54; Se 0.12 2.44 -0.41; Se -1.64 -1.91 0.23; Ge -1.09 -0.67 2.36; Ge -0.42 1.90 2.09; Ge 1.21 -2.75 -0.69; Ge -3.11 -0.53 -1.11; Se 2.01 1.16 2.73; Se -1.86 0.11 -3.08"}, "hops": [{"top_eV": 0.76, "neighbours_at_the_top_Å": "Ge 2.43, Ge 2.52, Ge 2.52, Ge 2.55, Ge 2.69", "next_site_eV": 0.28, "neighbours_there_Å": "Ge 2.37, Ge 2.43, Ge 2.44, Ge 2.44", "guest_moves_Å": 0.3, "film's_largest_move_Å": 1.5}, {"top_eV": 0.76, "neighbours_at_the_top_Å": "Ge 2.44, Ge 2.48, Ge 2.51, Ge 2.52, Ge 2.80", "next_site_eV": 0.01, "neighbours_there_Å": "Ge 2.38, Ge 2.44, Ge 2.48, Ge 2.50, Se 2.62", "guest_moves_Å": 2.1, "film's_largest_move_Å": 1.0, "lesser_sites_passed": 2}, {"top_eV": 1.25, "neighbours_at_the_top_Å": "Ge 2.32, Ge 2.40, Se 2.47, Ge 2.54", "next_site_eV": 0.42, "neighbours_there_Å": "Ge 2.37, Ge 2.40, Ge 2.48, Se 2.50, Se 2.78", "guest_moves_Å": 2.2, "film's_largest_move_Å": 1.2, "lesser_sites_passed": 6}, {"top_eV": 1.5, "neighbours_at_the_top_Å": "Ge 2.36, Se 2.48, Se 2.52, Ge 2.69, Ge 2.85, Ge 3.08", "next_site_eV": 0.35, "neighbours_there_Å": "Ge 2.38, Ge 2.51, Ge 2.54, Se 2.59, Ge 2.60, Se 2.62", "guest_moves_Å": 4.5, "film's_largest_move_Å": 1.5, "lesser_sites_passed": 5}, {"top_eV": 1.49, "neighbours_at_the_top_Å": "Se 2.42, Ge 2.44, Ge 2.52, Se 2.52, Se 2.72, Ge 2.83", "next_site_eV": 0.83, "neighbours_there_Å": "Ge 2.36, Ge 2.41, Se 2.46, Se 2.58, Ge 2.88", "guest_moves_Å": 2.3, "film's_largest_move_Å": 1.5, "lesser_sites_passed": 1}, {"top_eV": 1.47, "neighbours_at_the_top_Å": "Se 2.41, Ge 2.43, Ge 2.48, Ge 2.60, Ge 2.71, Se 3.08", "next_site_eV": 1.19, "neighbours_there_Å": "Se 2.42, Ge 2.47, Ge 2.48, Se 2.54, Ge 2.90, Se 2.92", "guest_moves_Å": 2.8, "film's_largest_move_Å": 1.0, "lesser_sites_passed": 3}], "film's_bonds_changed_at_the_end": {"broken": {"Ge–Se": 3}, "made": {"Ge–Ge": 1, "Ge–Se": 1}}, "lasting_change_in_the_film_eV": -0.38}}, "cell 2": {"search": "182 pulls and 8 bands met 172 sites and 30 converged saddles, in 11,293 force calls, of which the last 4,087 gained little or nothing.", "barrier_eV": {"r²SCAN": 1.89, "r²SCAN+rVV10": 1.9, "PBEsol": 1.56, "HSE06": 1.85, "DD-PBE0": 1.7}, "r²SCAN": {"lowest_site": {"film's_bonds_changed": {"broken": {"Ge–Se": 2}, "made": {"Ge–Se": 1}}, "neighbours_Å": "Ge 2.37, Ge 2.47, Ge 2.54, Se 2.58, Se 2.64, Se 2.90", "guest's_Bader_charge_e": -0.48, "cell's_moment_μB": 0, "film's_strain_energy_eV": 1.47, "atoms_within_3.6_Å_of_the_guest_xyz": "Ge -0.09 1.62 -1.72; Ge 1.42 -1.07 -1.72; Ge 2.06 1.11 1.00; Se -0.01 -1.60 2.03; Se -1.43 1.67 1.46; Se -2.25 -1.39 -1.19"}, "highest_top": {"distance_from_the_lowest_site_Å": 9.1, "film's_bonds_changed_since_then": {"broken": {"Ge–Ge": 2, "Ge–Se": 5}, "made": {"Ge–Se": 8}}, "neighbours_Å": "Se 2.44, Se 2.46, Ge 2.47, Se 2.72, Ge 2.85", "guest's_Bader_charge_e": -0.32, "cell's_moment_μB": 0, "film's_strain_energy_eV": 1.32, "atoms_within_3.6_Å_of_the_guest_xyz": "Se -1.88 0.82 -1.32; Se 2.30 0.42 0.75; Ge -0.37 2.26 0.92; Se -0.27 -2.60 0.76; Ge -0.84 -1.22 -2.43; Se -2.50 -0.06 2.35; Ge 2.79 1.69 -1.48"}, "hops": [{"top_eV": 1.42, "neighbours_at_the_top_Å": "Ge 2.38, Se 2.42, Ge 2.50, Se 2.53, Ge 3.06", "next_site_eV": 0.64, "neighbours_there_Å": "Ge 2.45, Ge 2.46, Ge 2.52, Se 2.53, Se 2.53, Se 2.56", "guest_moves_Å": 2.4, "film's_largest_move_Å": 1.3, "lesser_sites_passed": 4}, {"top_eV": 1.45, "neighbours_at_the_top_Å": "Ge 2.44, Se 2.45, Ge 2.45, Ge 2.46", "next_site_eV": 1.04, "neighbours_there_Å": "Ge 2.46, Ge 2.47, Ge 2.50, Se 2.54, Ge 2.68, Se 2.91", "guest_moves_Å": 2.1, "film's_largest_move_Å": 1.4, "lesser_sites_passed": 2}, {"top_eV": 1.56, "neighbours_at_the_top_Å": "Ge 2.39, Ge 2.40, Se 2.46, Ge 2.60", "next_site_eV": 1.07, "neighbours_there_Å": "Ge 2.39, Ge 2.42, Ge 2.42, Se 2.45", "guest_moves_Å": 0.6, "film's_largest_move_Å": 1.9, "lesser_sites_passed": 1}, {"top_eV": 1.88, "neighbours_at_the_top_Å": "Ge 2.37, Ge 2.48, Se 2.51, Se 2.53", "next_site_eV": 1.06, "neighbours_there_Å": "Se 2.44, Ge 2.52, Se 2.54, Ge 2.55, Se 2.97, Se 3.05", "guest_moves_Å": 4.4, "film's_largest_move_Å": 1.4, "lesser_sites_passed": 3}, {"top_eV": 1.89, "neighbours_at_the_top_Å": "Se 2.44, Se 2.46, Ge 2.47, Se 2.72, Ge 2.85", "next_site_eV": 1.0, "neighbours_there_Å": "Ge 2.38, Se 2.39, Se 2.48, Se 2.63", "guest_moves_Å": 2.3, "film's_largest_move_Å": 1.3, "lesser_sites_passed": 4}, {"top_eV": 1.67, "neighbours_at_the_top_Å": "Ge 2.31, Se 2.45, Ge 2.50, Se 2.52, Se 2.83", "next_site_eV": 1.45, "neighbours_there_Å": "Ge 2.29, Ge 2.37, Se 2.51, Se 2.57, Se 3.15", "guest_moves_Å": 1.4, "film's_largest_move_Å": 1.3, "lesser_sites_passed": 1}], "film's_bonds_changed_at_the_end": {"broken": {"Ge–Se": 5, "Ge–Ge": 2}, "made": {"Ge–Se": 8, "Ge–Ge": 1}}, "lasting_change_in_the_film_eV": 0.23}}}, "run_times": ["further relaxations at one charge, in r²SCAN at the searches' cutoff, in our DFT code, 2 runs (105 atoms): 173 to 182 s each on one H100.", "a stretch of the search for hops, in r²SCAN at the searches' cutoff, in our DFT code, 3 runs (105 atoms): 563 to 1,492 s each on one H100.", "searches for saddles and their ends with a learned potential, and not DFT, 2 runs (105 atoms): 473 to 559 s each on one shared H100.", "saddles from proposed paths, in r²SCAN at the searches' cutoff, in our DFT code (105 atoms): 281 s on one H100.", "single points in r²SCAN, with the search for lower states, in our DFT code, 8 runs (104 to 105 atoms): 188 to 2,573 s each on 8 vCPUs (AMD EPYC 9755).", "single points in r²SCAN, then r²SCAN+rVV10, then PBEsol, with the search for lower states, in our DFT code, 6 runs (105 atoms): 718 to 1,586 s each on 8 vCPUs (AMD EPYC 9755).", "single points in HSE06, then DD-PBE0, with the search for lower states, in our DFT code, 6 runs (105 atoms): 47 to 54 s each on one H100.", "relaxations of the film with the guest taken out, in r²SCAN at the searches' cutoff, in our DFT code, 2 runs (104 atoms): 803 to 883 s each on 4 vCPUs (AMD EPYC 9755).", "bands that could complete a lower chain, in r²SCAN at the searches' cutoff, in our DFT code (105 atoms): 58 s on one H100."]}